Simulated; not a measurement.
{"formula": "Sc5Si3", "space_group": "P6_3/mcm", "property": "an error bar on a formation energy", "method": {"name": "BEEF-vdW's ensemble, starting from the crystal as relaxed in r²SCAN", "program": "VASP 6.6.1", "settings": {"compare": "elements"}, "run_in": "BEEF-vdW", "as_run": ["Energies in BEEF-vdW, by VASP. Each spread is one standard deviation over its ensemble of functionals, with the structures and densities held.", "The crystal was relaxed again in BEEF-vdW, without spin, as its ground state had no moments, and its volume fell by 0.7%."], "by_quantity": ["formation energy: BEEF-vdW, with its ensemble's spread"], "in_general": "The crystal, its elements and competing phases are relaxed in BEEF-vdW, which has an ensemble of variants (Wellendorff et al., 2012). All variants are GGAs with the same dispersion, so their spread misses shared errors. Of our 124 nonmagnetic compounds, 65% had a measured enthalpy within one spread. BEEF-vdW's formation enthalpies averaged 0.18 eV per atom too shallow for insulators, 0.12 for carbides, nitrides and borides, and about right for intermetallics. VASP gives the energies, their parts, forces and stresses, and ASE makes the ensemble's members from the parts. Our own scripts step the structures to their minima, take differences between phases, and work out the members' spread and shares."}, "notes": ["Energies in BEEF-vdW, by VASP. Each spread is one standard deviation over its ensemble of functionals, with the structures and densities held.", "It wasn't set against any competing phase."], "values": {"formation_energy_in_BEEF-vdW_in_eV_per_atom": -0.751, "spread_of_the_formation_energy_over_BEEF-vdW's_ensemble_in_eV_per_atom": 0.098}, "structure": {"cell": {"a": 7.889, "c": 5.833}, "sites": [["Sc", "4d", "1/3", "2/3", 0], ["Sc", "6g", 0.2421, 0, 0.25], ["Si", "6g", 0.6058, 0, 0.25]], "relaxed_in": "r²SCAN", "starting_structure": "a calculated one from the Materials Project"}, "notes_on_the_results": {"notes": ["The crystal was relaxed again in BEEF-vdW, without spin, as its ground state had no moments, and its volume fell by 0.7%.", "Formation energy: −0.751 eV per atom, with a spread of 0.098, from hcp Sc (space group P6_3/mmc, ferromagnetic in BEEF-vdW, unlike the real metal) and Si (space group Fd-3m)."], "on_the_method": {"uncertainty_of_the_calculation": {"formation energy": "0.1 eV per atom"}}}, "run_times": {"this_calculation": ["VASP, BEEF-vdW single point, 2 runs (16 atoms): 1.9 min (175 k-points) and 2.0 min (36 k-points, light settings) on 32 vCPUs (AMD EPYC).", "The learned potential PET-OMat, finite-difference Hessian to precondition DFT's relaxation (16 atoms): 8 s on 4 vCPUs (AMD EPYC).", "VASP, BEEF-vdW relaxation (16 atoms, 80 k-points, 3 steps): 3.2 min on 32 vCPUs (AMD EPYC).", "VASP, BEEF-vdW single point with its error ensemble (16 atoms, 175 k-points): 2.6 min on 32 vCPUs (AMD EPYC).", "VASP, BEEF-vdW single point with its error ensemble, 2 runs (2 atoms): 25 s (8×8×8 k-mesh) and 95 s (2,560 k-points, spin-polarised) on 16 vCPUs (AMD EPYC).", "Together these used 5.7 vCPU-hours."]}}